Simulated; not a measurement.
{"formula": "MgHg2CdSe4", "space_group": "I-42m", "property": "surface energy and band edges", "of": {"face": "(1 0 2)", "termination": "MgHg2CdSe4, with MgHg2CdSe4 at 2.15 Å beneath it as cut"}, "method": {"name": "r²SCAN+rVV10 on a slab, with HSE06 for the band edges that are marked so", "program": "dft", "known_error": "In our tests on ten faces, ionisation energies were on average 0.4 eV off in HSE06 and 0.8 in r²SCAN, and up to 1.1 and 1.7 too low (MgO), and seven faces' affinities 0.3 and 0.4 eV off on average, and up to 0.9 and 1.2; the surface energy is untested."}, "notes": ["The cut breaks 3.8 Hg–Se (2.66 Å), 1.9 Cd–Se (2.64 Å) and 1.9 Mg–Se (2.56 Å) bonds per nm², for the two new faces together.", "The slab is bare and stoichiometric. A learned potential (PET-OMat) chose its cut and starting positions, from which r²SCAN+rVV10 relaxed it, with its middle held. A reconstruction may have been missed.", "The values leave out spin–orbit coupling.", "The remaining notes are on the crystal's structure and ground state.", "Without spin–orbit coupling, a narrow gap in r²SCAN+rVV10 of a compound of Sb, Te, Hg or Tl can be too wide as well as too narrow."], "values": {"surface_energy_J_per_m2": 0.42, "ionisation_energy_eV": 5.89, "electron_affinity_eV": 5.25, "ionisation_energy_hse06_eV": 6.16, "electron_affinity_hse06_eV": 5.03, "gap_at_face_eV": 0.64, "tensile_surface_stress_averaged_over_directions_N_per_m": 0.3, "outer_atoms_move_out_from_slab_middle_A": {"Se": 0.2, "Mg": -0.53, "Hg": -0.54, "Cd": -0.57}}, "structure": {"cell": {"a": 6.097, "c": 12.075}, "sites": [["Mg", "2a", 0, 0, 0], ["Hg", "4d", 0, 0.5, 0.25], ["Cd", "2b", 0, 0, 0.5], ["Se", "8i", 0.2445, 0.2445, 0.1208]], "relaxed_in": "r²SCAN+rVV10", "starting_structure": "a calculated one from the Alexandria database", "slab": {"atoms": 64, "thickness_A": 17.2, "surface_cell": {"a": 6.1, "b": 17.16, "gamma": 90.0}}}, "ground_state": {"method": "r²SCAN+rVV10", "program": "dft", "energy_above_hull_meV_per_atom": 28, "magnetic_order": "none"}, "run_times": {"this_property": ["The learned potential PET-OMat, first guess at the structure, which DFT may not use (8 atoms): 10 s on 4 vCPUs (Intel Xeon).", "The learned potential PET-OMat, screening and relaxations of candidate slabs, 3 runs (at most 128 atoms): from 28 s (1 face) to 2.5 min (13 faces) on 16 vCPUs, summing to 3.7 min.", "r²SCAN+rVV10 relaxation in a fixed cell (24 atoms, 16 k-points, cell with vacuum, 7 steps): 76 s on 4 vCPUs (AMD EPYC 9R45).", "r²SCAN+rVV10 relaxation in a fixed cell, 4 runs (cell with vacuum): from 27 s (24 atoms, 9 k-points, 4 steps) to 3.1 min (64 atoms, 8 k-points, 6 steps) on 16 vCPUs, summing to 5.0 min.", "r²SCAN+rVV10 relaxation in a fixed cell (40 atoms, 8 k-points, cell with vacuum, 6 steps): 6 s on one H100 GPU.", "r²SCAN+rVV10 single point, 9 runs: from 12 s (8 atoms, 128 k-points) to 3.2 min (40 atoms, 10 k-points, cell with vacuum) on 4 vCPUs, summing to 11 min.", "r²SCAN+rVV10 single point, 4 runs (cell with vacuum): from 20 s (40 atoms, 3 k-points) to 89 s (64 atoms, 10 k-points) on 16 vCPUs (AMD EPYC), summing to 3.0 min.", "r²SCAN+rVV10 single point with band energies, 3 runs (cell with vacuum): from 27 s (32 atoms, 25 k-points, bands at 16 k-points) to 3.5 min (64 atoms, 10 k-points, bands at 14 k-points) on 16 vCPUs (AMD EPYC), summing to 5.3 min.", "r²SCAN+rVV10 single point with band energies (8 atoms, 75 k-points, bands at 1 k-point): 11 s on 4 vCPUs (AMD EPYC).", "HSE06 single point (8 atoms, 75 k-points): 12 s on 16 vCPUs (AMD EPYC).", "HSE06 single point, 2 runs (24 atoms, 9 k-points, cell with vacuum): 9.7 to 17 min each on 16 vCPUs (AMD EPYC).", "HSE06 single point (40 atoms, 3 k-points, cell with vacuum): 13 min on 32 vCPUs (AMD EPYC).", "Together these used 20 vCPU-hours and 6 s of an H100.", "These runs were for 3 cuts of its faces together."]}}